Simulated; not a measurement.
{"formula": "Ba4Bi2O9", "space_group": "P-1", "property": "point defect", "of": {"defect": "Ba vacancy", "site": ["Ba", "2i", 0.151, 0.3879, 0.3097]}, "method": {"name": "r²SCAN supercell at one k-point, searched from several starting structures in PBEsol, corrected for its size, and set against HSE06's band edges", "program": "VASP 6.6.1, with our DFT code for the band edges and the permittivity, and pydefect 0.10.1 for the correction"}, "notes": ["Charges from +2 to −2 were calculated, in a supercell of 60 atoms whose images lie 10.7 Å apart. There, at one mean-value k-point, away from Γ, VASP relaxed 26 defect structures with PBEsol, and then, with r²SCAN, the best at each charge that the defect held. A relaxation stops, often at its first step in the second functional, once it is predicted to gain under 4 meV more in the first or 8 meV in the second, and that gain is counted. One that runs out of steps may have up to 50 meV left. The size correction (after Kumagai and Oba) uses a static permittivity of 19 to 24 by axis. Of two sites it is on the one that is lowest at a charge of −2, by 0.09 eV in PBEsol. Its other charges were started only there, and on another site its levels may differ. Of the four sites that Ba has, only three were calculated.", "The remaining notes are on the crystal's structure and ground state.", "The gap in r²SCAN is typically 20 to 30% too narrow, by our tests."], "caution": "Some of these results are doubtful; see the notes after them.", "structure": {"cell": {"a": 6.242, "b": 8.797, "c": 11.012, "alpha": 113.94, "beta": 105.86, "gamma": 90.93}, "sites": [["Ba", "2i", 0.151, 0.3879, 0.3097], ["Ba", "2i", 0.1507, 0.9104, 0.3111], ["Ba", "2i", 0.3263, 0.3265, 0.6594], ["Ba", "2i", 0.4948, 0.7435, 0.9952], ["Bi", "1a", 0, 0, 0], ["Bi", "1c", 0, 0.5, 0], ["Bi", "2i", 0.3484, 0.8445, 0.6771], ["O", "2i", 0.0547, 0.7604, 1.0048], ["O", "2i", 0.0675, 0.8115, 0.5141], ["O", "2i", 0.1261, 0.9347, 0.8263], ["O", "2i", 0.2238, 0.425, 0.8883], ["O", "2i", 0.2553, 0.5732, 0.1871], ["O", "2i", 0.2858, 0.6229, 0.687], ["O", "2i", 0.3267, 0.112, 0.1364], ["O", "2i", 0.4318, 0.2324, 0.4375], ["O", "2i", 0.4349, 0.0906, 0.7291]], "relaxed_in": "r²SCAN", "starting_structure": "a guess, made by putting other elements into another crystal's structure, and relaxing or resizing it with learned potentials"}, "values": {"stable_charges": null, "transition_levels": null, "formation_energy_with_fermi_level_at_valence_band_top_eV": null, "formation_energy_with_fermi_level_in_mid_gap_eV": null}, "ground_state": {"method": "r²SCAN", "program": "our DFT code", "energy_above_hull_meV_per_atom": 0, "magnetic_order": "none"}, "notes_on_the_results": {"notes": ["The band edges are HSE06's, by our DFT code, 2.2 eV apart. Aligned by the mean electrostatic potential, HSE06's valence-band top lies 0.78 eV below r²SCAN's, and its conduction-band bottom 0.17 eV above r²SCAN's, whose gap is 1.28 eV with the supercell's settings. These values leave out spin–orbit coupling, which widens the ground state's gap by 0.03 eV. Unless it is said below, a deep level stays put while those edges move, so its depth changes by that edge's shift.", "The defect's levels aren't settled, since at a charge of 0 and −1 the whole cell rearranged. Started from the same rearrangement, the perfect supercell gains nothing that matters in PBEsol, so the rearrangement is the defect's own, and reaches too far for this cell.", "The study goes on without counting those runs of the defect, so none of the numbers below is settled. That leaves no calculated state at a charge of 0, though one there may be stable. It may lie far lower, so any formation energy below may be far too high, and any charge beyond those that were calculated is a guess. As the Fermi level rises through the gap, the defect's charge goes from 0 to −1, then −2. (0/−1) isn't settled: at a charge of 0, a state that holds its hole may be missing. (−1/−2) lies 1.14 eV above the valence-band top and 1.09 eV below the conduction-band bottom: its hole traps itself on a single O (one with 4 Ba and 1 Bi neighbours). That comes from the closed shell's own orbital, counted from the band edge, which avoids the self-interaction that spreads such a carrier. This level moves with that edge, so HSE06's shift is no part of its depth. It isn't known whether the defect can turn positive.", "At a charge of −2, its 6 nearest O (at first 2.67 to 3.03 Å away) move by 0.1 to 0.6 Å outwards. At a charge of −1 the defect has the trapped hole. 60% of its orbital is on one O, with 24% on another O nearby. The first O's bond to Bi, of 2.07 Å, lengthens by 0.07 Å, and its 4 bonds to Ba, of 2.53 to 3.44 Å, change by between −0.14 and +0.46 Å. The O moves 0.44 Å relative to those neighbours. Farther out, one O at 2.98 Å moves most, by 0.81 Å.", "Formation energy, not settled: 3.86 eV with the Fermi level in mid-gap (4.87 eV or less at the valence-band top and 1.65 eV at the conduction-band bottom), with a chemical potential, counted from the element at 0 K, of −4.50 eV for Ba, in equilibrium with solid Ba₃Bi₂O₇ (structure by analogy) and solid Ba₂BiO₄ (structure by analogy). By these energies the crystal can't form from O₂ at 1000 K and 1 bar (−1.10 eV for O), so the growth that needs the least of that gas is taken, whether or not it is the best.", "At a charge of −1 the defect can capture an electron from the conduction-band bottom, which frees 1.09 eV. Its luminescence isn't settled, since its levels aren't, so these numbers are only for information. The atoms then move, by 10.0 amu^½ Å in mass-weighted distance, and give 0.92 eV to phonons, so the emission peaks at 0.17 eV. Of that relaxation, 0.31 eV is the correction for the cell's size, mostly for the ions' polarisation beyond it. The motion and its forces are only those within the cell. By the forces that set off that motion, the phonons' mean energy is 40 meV, and so the Huang–Rhys factor is 23. That makes the band 0.45 eV wide at half its height in the cold, and 0.56 eV at 300 K. The two states' parabolas cross 0.01 eV up, which is the classical barrier to capture without light. Any error in HSE06's gap passes into these energies.", "At a charge of +2, 0 and −1 at least one starting structure didn't settle, or rearranged the whole cell, and is left out. It didn't settle on every site, so a lower one may have been missed. At a charge of 0 or above, the vacancy's holes can bond the anions around it in many ways. So further starting structures brought those anions together, or moved one towards the empty site. The most promising new structures, if any, were also relaxed in r²SCAN, and count where it finds them clearly lower. A still lower one isn't ruled out.", "These further numbers aren't settled. A state at a charge of 0 isn't counted, since the whole cell rearranged. If it is counted, then by r²SCAN's own states, at 0 and −2, without the trapped one, (0/−2) lies 0.79 eV below the conduction-band bottom. The formation energy in mid-gap is then 3.23 eV, under the conditions of growth that favour the defect most."], "on_the_method": {"known_error": "This sort of defect wasn't checked systematically, but donors' levels deeper than 0.1 eV were 0.4 eV from measured ones on average, and anion vacancies' 0.6 eV; formation energies were 0.5 eV off for Schottky and Frenkel pairs, nearly all in halides, and a like calculation of neutral oxygen vacancies was 0.8 eV off."}}, "run_times": {"this_property": ["Our DFT code, r²SCAN single point (30 atoms, 20 k-points): 9 s on 16 vCPUs (AMD EPYC).", "Our DFT code, HSE06 single point with band energies (30 atoms, 20 k-points, bands at 1 k-point): 3.3 min on 32 vCPUs (AMD EPYC).", "Our DFT code, r²SCAN single point with band energies (30 atoms, 45 k-points, bands at 4 k-points): 14 s on 16 vCPUs (AMD EPYC).", "Our DFT code, r²SCAN DFPT Γ-point phonons, permittivity and Born charges with their ground state (30 atoms, 48 k-points, further k-points of its own for the field's response): 4.4 min on 16 vCPUs (AMD EPYC).", "pydefect, finite-size charge corrections, 23 runs: 2 to 4 s each on 4 vCPUs, summing to 57 s.", "Its runs, timed or not, include those on the perfect crystal, and any on an element, but not those behind its hull of competing phases."]}}